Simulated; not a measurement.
{"formula": "ZnO", "space_group": "P6_3mc", "property": "refractive index and optical absorption", "method": {"name": "r²SCAN by independent particles, moved to HSE06's gap, without excitons, local fields, phonons or spin–orbit coupling", "program": "dft", "known_error": "In our tests on 54 crystals with direct gaps over 1.2 eV, it missed the refractive index measured below the gap by 3% on average, while Abbe numbers were about a quarter too high, and absorption near the edge was often only half the measured."}, "notes": ["The onsets share the error of HSE06's gap. In our tests on 31 oxides and halides of Zn, Cd, Ga, In, Ge, Sn or Sb, HSE06's gap was nearly always narrower than the measured one, by 0.55 eV on average.", "The remaining notes are on the crystal's structure and ground state.", "The gap of an oxide of Zn, Cd, In or tetravalent Sn in r²SCAN is often half the real one."], "caution": "Some of these results are doubtful; see the notes after them.", "structure": {"cell": {"a": 3.236, "c": 5.21}, "sites": [["Zn", "2b", "1/3", "2/3", 0], ["O", "2b", "1/3", "2/3", 0.3798]], "relaxed_in": "r²SCAN", "starting_structure": "a measured one from the Crystallography Open Database"}, "values": {"refractive_index_at_long_wavelengths": 1.94, "electronic_permittivity": 3.77, "refractive_index_at_589_nm": 2.05, "birefringence_at_long_wavelengths": 0.01, "birefringence_at_589_nm": 0.004, "abbe_number": null, "onset_of_direct_absorption_at_1_per_μm_eV": 2.55, "onset_above_band_gap_eV": 0.01, "onset_of_direct_absorption_at_10_per_μm_eV": 3.2, "direct_absorption_at_589_nm_per_μm": 0, "efficiency_of_an_ideal_solar_cell_0.5_μm_thick_by_direct_absorption_percent": 11.5}, "measured": ["The measured electronic permittivity is 3.72, along c, by spectroscopic ellipsometry (quoted by Galdámez-Martinez et al., Nanomaterials, 2020).", "The measured electronic permittivity is 3.68, in the basal plane, by spectroscopic ellipsometry (quoted by Galdámez-Martinez et al., Nanomaterials, 2020).", "The measured refractive index is 1.933, for light of 2,000 nm polarised along c, by minimum deviation in a prism, on a single crystal (Bond, Journal of Applied Physics, 1965).", "The measured refractive index is 1.92, for light of 2,000 nm polarised in the basal plane, by minimum deviation in a prism, on a single crystal (Bond, Journal of Applied Physics, 1965).", "An index that is measured with visible or near-infrared light lies above its long-wavelength limit, and the more so the nearer the light is to the gap.", "Measured: electronic permittivity 3.7 (wurtzite, 298 K).", "Measured: electronic permittivity 3.7 (optical frequencies).", "Measured: electronic permittivity 3.72.", "Measured: refractive index 2.008 (298 K).", "Measured: refractive index 2.02.", "Measured: refractive index 2.01 (approximate).", "Measured: size of the birefringence 0.016 (zincite, at 589 nm, natural crystal, 99.63% ZnO).", "Measured: size of the birefringence 0.016 (zincite, at 589 nm, uniaxial positive).", "Measured: size of the birefringence 0.016 (hexagonal, at 589 nm)."], "ground_state": {"method": "r²SCAN", "program": "dft", "energy_above_hull_meV_per_atom": 0, "magnetic_order": "none"}, "notes_on_the_results": {"notes": ["Every transition is moved up by 1.30 eV, which makes the least direct gap 2.53 eV, as in HSE06. That is also its band gap.", "The transition across r²SCAN's least direct gap, at Γ, is allowed: its Kane energy 2|p|²/m is 3.2 eV, as a mean over polarisations (4.8 across c and 0.00 along c). That is summed over the 2 transitions within about 0.03 eV of the lowest. Another strong transition lies only 0.10 eV higher, and isn't counted.", "Some polarisation reaches 1 per μm at 2.54 eV, and at 2.63 eV all of them do, a spread of 0.09 eV. By axis, it is first reached at 2.54 eV across c and 2.63 eV along c.", "Up to 10 eV, the mean ε₂, smoothed, has a peak of 2.7 at 8.6 eV.", "The mean index rises by 0.2178 from 656 to 486 nm, for an Abbe number of 4.8, which doesn't count, since the crystal absorbs at or near those wavelengths.", "Sunlight (AM1.5G) offers 5.8 mA/cm² above the band gap of 2.53 eV, of which a film 500 nm thick on a mirror, with no reflection at its front, absorbs 5.6. With only the radiative loss of a perfect absorber with that gap, a film's efficiency would be 11.5%. That is as uncertain as the absorption near the edge.", "The shift exceeds the gap that it corrects, so the strength of the absorption near the edge is uncertain."]}, "run_times": {"this_property": ["HSE06 single point (4 atoms, 405 k-points): 7 s on 16 vCPUs (Intel Xeon).", "r²SCAN single point with independent-particle optics, 2 runs (4 atoms, 486 k-points): 9 s (1 k-point for the optics, 6 empty bands) and 29 s (12 empty bands) on 4 vCPUs (Intel Xeon).", "Together these used 4.4 vCPU-minutes."]}}